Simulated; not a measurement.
{"property": "charge levels of a point defect", "host": "zinc-blende ZnSe", "formula": "ZnSe", "space_group": "F-43m", "defect": "N on a site of Se", "symbol": "N_Se", "method": "The defects' values and the gaps are calculated by DFT, and not measured. The main ones are the hybrid HSE06's, with r²SCAN's beside them where those were obtained. The program is the DFT code (and for some runs version 0.2.0), a plane-wave PAW code, at 420 eV, with one mean-value k-point in each supercell. In every functional the cell is held at r²SCAN's lattice, and the host's sites and the distances between them are r²SCAN's. At each charge r²SCAN relaxed many starts in the small cell (sites, bonds made or broken, spins and random moves), and the best of those in the main cell. HSE06 then relaxed the best few at the charges that might be stable, with further starts where a carrier might settle on one atom. Charged cells have Kumagai and Oba's correction (Phys. Rev. B 89, 195205), by our own code, with the static permittivity. Band edges are the perfect crystal's in the same functional, a hybrid's from a coarse mesh plus r²SCAN's change to a fine one, and they aren't shifted to the measured gap. As a check of the size, r²SCAN's lowest structures were relaxed again in the large cell. There is no spin–orbit coupling, dispersion term or vibrational energy. Each run's spin is collinear and fixed. Open shells with no net spin were tried only on dangling bonds in a covalent crystal, or where some moments had turned over by themselves. Holes on separate anions were mostly tried only with parallel spins, so their net spin is undecided.", "known_error": "Against 60 measured levels of pairs, most of them in Si and none a deep one in an oxide, this method's HSE06 missed by 0.09 eV on average and by at most 0.42, so close levels or spins may be in the wrong order, and 14 of the 60 came out metastable or at or beyond a band's edge. Against 18 measured binding energies HSE06 missed by 0.21 eV on average and by at most 0.74, nearly always binding too strongly. Other functionals' values weren't checked against measurements. Levels in wide-gap oxides and nitrides are probably less sure, since they move with the share of exact exchange. The large cell moved about 95% of r²SCAN's levels and bindings by 0.09 eV or less, though it tends to move a layered host's further. Searching 61 defects again, with three times the random moves, found a lower state in HSE06 for 5 of them, by 0.2 to 0.5 eV, and at 7 of 183 stable charges.", "definitions": "Each charge has the lowest sites, shape and spin that were found for it, so a level may join states on unlike sites. Levels are thermodynamic. Stable charges, structures and unlabelled values are HSE06's. A level at or just beyond an edge is of a localised state, and may lie inside the real gap, above all where HSE06's is too narrow. Another functional's values are for the same charges, from its own valence band, and may lie outside its own gap. They're left out where no such state was obtained in it, or its lowest isn't counted. A state isn't counted if a carrier has over 30% of its weight spread on the far half of the atoms, so shallow, hydrogen-like levels are missing, and such a donor or acceptor shows as charged across the gap. Nor is one in which the host breaks down at an extreme charge, by joining its anions with more holes than the parts bring or by further atoms leaving their sites, though most that have a milder charge's shape do count, as do most pairs with v_O at +2. Such states weren't searched in full. A state's energy is its cell's less the perfect cell's, with its electrons exchanged at the valence band's top and no reservoir for its atoms. Its nearest atoms are in Å from its middle. An atom's moment is the spin in its share of the cell, which can be a neighbour's dangling bond's. A small v is a vacancy.", "notes_with_values_in_HSE06_unless_they_name_another_method": [], "band_gap_eV": {"HSE06": 2.42, "r2SCAN": 1.87}, "stable_charges_in_HSE06": [-1], "charge_transition_levels": [], "states": [{"method": "HSE06", "charge": 4, "stable_for_fermi_levels_eV": null, "net_spin_μB": 1, "structure": "One Se lies between the sites, with 1 N at 1.81 Å, 2 Zn at 2.47 to 2.73 Å and 1 Se at 3.00 Å. One N lies between the sites, with 2 Se at 1.81 to 1.87 Å and 1 Zn at 1.98 Å. A 4-fold site of Se is empty, 1.44 Å from the Se and 3.19 Å from the N. A 4-fold site of Se is empty, 2.78 Å from the Se and 2.43 Å from the N. The two empty sites are 4.01 Å apart. Those two atoms are 1.81 Å apart. Its largest moments, in μB, are 0.47 on N and 0.26 on Se.", "energy_eV": {"HSE06": 5092.315}, "of_which_Kumagai_Oba_correction_eV": 1.711}, {"method": "HSE06", "charge": 3, "stable_for_fermi_levels_eV": null, "net_spin_μB": 2, "structure": "One N lies between the sites, with 1 Se at 1.72 Å and 1 Zn at 1.94 Å. A 4-fold site of Se is empty, 2.61 Å from the N. Of the host's other atoms, these have drawn apart: Se–Zn from 2.45 to 3.24 Å. Its largest moments, in μB, are 1.16 on N and 0.46 on Se.", "energy_eV": {"HSE06": 5091.443}, "of_which_Kumagai_Oba_correction_eV": 0.934}, {"method": "HSE06", "charge": 2, "stable_for_fermi_levels_eV": null, "net_spin_μB": 1, "structure": "One Se lies between the sites, with 1 N at 1.85 Å and 3 Zn at 2.45 to 2.69 Å. One N lies between the sites, with 1 Se at 1.85 Å and 2 Zn at 2.06 Å. A 4-fold site of Se is empty, 1.34 Å from the Se and 3.19 Å from the N. A 4-fold site of Se is empty, 2.77 Å from the Se and 1.23 Å from the N. The two empty sites are 4.01 Å apart. Those two atoms are 1.85 Å apart. Its largest moments, in μB, are 0.76 on N.", "energy_eV": {"HSE06": 5091.089}, "of_which_Kumagai_Oba_correction_eV": 0.388}, {"method": "HSE06", "charge": 1, "stable_for_fermi_levels_eV": null, "net_spin_μB": 0, "structure": "One Se lies between the sites, with 1 N at 1.98 Å and 3 Zn at 2.50 to 2.51 Å. One N lies between the sites, with 1 Se at 1.98 Å and 3 Zn at 2.00 to 2.04 Å. A 4-fold site of Se is empty, 1.01 Å from the Se and 2.94 Å from the N. A 4-fold site of Se is empty, 3.10 Å from the Se and 1.16 Å from the N. The two empty sites are 4.01 Å apart. Those two atoms are 1.98 Å apart.", "energy_eV": {"HSE06": 5090.806}, "of_which_Kumagai_Oba_correction_eV": 0.069}, {"method": "HSE06", "charge": 0, "stable_for_fermi_levels_eV": null, "net_spin_μB": 1, "structure": "One N lies 0.48 Å from a 4-fold site of Se, with 3 Zn at 1.96 Å. Its largest moments, in μB, are 0.88 on N.", "energy_eV": {"HSE06": 5090.578}, "of_which_Kumagai_Oba_correction_eV": 0}, {"method": "HSE06", "charge": -1, "stable_for_fermi_levels_eV": [0.0, 2.42], "net_spin_μB": 0, "structure": "One N lies on a 4-fold site of Se, with 4 Zn at 1.96 Å.", "energy_eV": {"HSE06": 5090.459}, "of_which_Kumagai_Oba_correction_eV": 0.165, "nearest_atoms": ["N 0.00 0.00 0.00", "Zn -1.13 1.13 1.13", "Zn -1.13 -1.13 -1.13", "Zn 1.13 -1.13 1.13", "Zn 1.13 1.13 -1.13"]}], "search": {"charges_tried": [-3, -2, -1, 0, 1, 2, 3, 4, 5], "r2SCAN_relaxations_in_the_small_cell": 533, "r2SCAN_relaxations_in_the_main_cell": 56, "HSE06_relaxations": 17}, "host_crystal": {"lattice": "relaxed in r²SCAN", "primitive_cell_Å": ["2.8330 -2.8330 0.0000", "-2.8330 0.0000 -2.8330", "2.8330 2.8330 0.0000"], "atoms_Å": ["Zn 0.0000 0.0000 0.0000", "Se 1.4165 -1.4165 -1.4165"], "static_permittivity_in_r2SCAN_xx_yy_zz": [9.5, 9.5, 9.5], "supercells": {"small": {"atoms": 64, "nearest_image_Å": 11.3}, "main": {"atoms": 216, "nearest_image_Å": 17.0, "matrix": [[-3, 0, 3], [-3, 0, -3], [-3, -6, -3]], "k_point": [0.23, -0.23, -0.25]}, "large": {"atoms": 440, "nearest_image_Å": 23.7}}}, "run_times": ["search of many r²SCAN relaxations, four at a time, in the small cell, 9 runs (64 atoms): 977 to 3,083 s each on 16 vCPUs (AMD EPYC).", "r²SCAN relaxation, in the main cell: 73 s on 32 vCPUs (AMD EPYC).", "r²SCAN relaxation, in the main cell, 56 runs: 7 to 18 s each on one H100.", "HSE06 band edges, in the primitive cell (2 atoms): 11 s on 32 vCPUs (AMD EPYC).", "r²SCAN band edges, in the primitive cell, 2 runs (2 atoms): 5 to 31 s each on 32 vCPUs (AMD EPYC).", "HSE06 relaxation, in the main cell, 18 runs: 16 to 6,632 s each on one H100.", "r²SCAN relaxation, in the large cell, 6 runs: 13 to 41 s each on one H100."]}